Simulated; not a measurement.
{"formula": "K2LiInAs2", "space_group": "Cmce", "property": "point defect", "of": {"defect": "O on As's site", "site": ["As", "8f", 0, 0.0984, 0.2312]}, "method": {"name": "r²SCAN+rVV10 supercell at one k-point, searched from several starting structures in PBEsol, corrected for its size, and set against HSE06's band edges", "program": "VASP 6.6.1, with our DFT code for the band edges and the permittivity, and pydefect 0.10.1 for the correction"}, "notes": ["Charges from +1 to −1 were calculated, in a supercell of 48 atoms whose images lie 11.9 Å apart. There, at one mean-value k-point, away from Γ, VASP relaxed twelve defect structures with PBEsol, and then, with r²SCAN+rVV10, the best at each charge that the defect held. A relaxation stops, often at its first step in the second functional, once it is predicted to gain under 4 meV more in the first or 8 meV in the second, and that gain is counted. One that runs out of steps may have up to 50 meV left. The size correction (after Kumagai and Oba) uses a static permittivity of 9.0 to 14.0 by axis. Of two sites it is on the one that is lowest at a charge of +1, by 0.05 eV in PBEsol. Its other charges were started only there, and on another site its levels may differ.", "O₂ is taken as no richer than at 1000 K and 1 bar, and all else is at 0 K.", "Only the nearest neighbours are listed, so longer bonds may be left out.", "The remaining notes are on the crystal's structure and ground state.", "The gap in r²SCAN+rVV10 is typically 20 to 30% too narrow, by our tests."], "values": {"host_band_gap_eV": 1.42, "stable_charges": [1, -1], "further_charges_may_be_stable": true, "transition_levels": [{"charges": "+1/-1", "above_valence_band_eV": 1.19, "below_conduction_band_eV": 0.22}], "formation_energy_with_fermi_level_at_valence_band_top_eV": {"+1": 0.94, "0": 2.16, "-1": 3.33}, "formation_energy_with_fermi_level_in_mid_gap_eV": 1.65, "growth_for_these_energies": {"favours_the_defect": "most", "chemical_potentials_from_elements_at_0_K_eV": {"O": -3.37, "As": -0.72}, "in_equilibrium_with": ["solid K₃InAs₂ (structure by analogy)", "solid Li₂O from the Materials Project", "solid KInAs from Alexandria"]}, "capture_of_a_carrier": {"charge_before": -1, "captures": "hole", "zero_phonon_line_eV": 1.17, "relaxation_energy_eV": 0.41, "mean_phonon_energy_meV": 23, "huang_rhys_factor": 18.0, "classical_barrier_to_nonradiative_capture_eV": 0.35, "emission_peak_if_radiative_eV": 0.76, "emission_width_at_300_K_eV": 0.35}}, "structure": {"cell": {"a": 12.818, "b": 15.461, "c": 6.367}, "sites": [["K", "8e", 0.25, 0.1766, 0.25], ["K", "8f", 0, 0.1741, 0.7263], ["Li", "8d", 0.3805, 0, 0], ["In", "8d", 0.1319, 0, 0], ["As", "8e", 0.25, 0.3987, 0.25], ["As", "8f", 0, 0.0984, 0.2312]], "relaxed_in": "r²SCAN+rVV10", "starting_structure": "a measured one from the Crystallography Open Database"}, "ground_state": {"method": "r²SCAN+rVV10", "program": "our DFT code", "energy_above_hull_meV_per_atom": 0, "magnetic_order": "none"}, "notes_on_the_results": {"notes": ["Aligned by the mean electrostatic potential, HSE06's valence-band top lies 0.18 eV below r²SCAN+rVV10's, and its conduction-band bottom 0.08 eV above r²SCAN+rVV10's, whose gap is 1.15 eV with the supercell's settings. Unless it is said below, a deep level stays put while those edges move, so its depth changes by that edge's shift.", "The level (+1/−1) takes more than one electron at once, but there the charge 0 lies 0.02 eV higher, so near that a negative U isn't shown.", "At a charge of +1, it has 2 Li at 2.05 Å and 2 In at 2.26 Å, where As had 2 In at 2.71 Å, 2 Li at 2.75 Å and 5 K at 3.36 to 3.52 Å (of which 5 K are now 3.89 to 4.67 Å away), and lies 1.0 Å off the site. At a charge of −1, it has 2 Li at 1.84 to 1.92 Å, 1 In at 2.15 Å and 2 K at 2.79 to 3.00 Å, where As had 2 In at 2.71 Å, 2 Li at 2.75 Å and 5 K at 3.36 to 3.52 Å (of which 3 K are now 4.22 to 4.63 Å away and 1 In is now 3.21 Å away), and lies 1.2 Å off the site, and one Li atom has moved 0.9 Å towards the defect's site.", "At a charge of −1 the defect can capture a hole from the valence-band top, which frees 1.17 eV. The atoms then move, by 4.1 amu^½ Å in mass-weighted distance, and give 0.41 eV to phonons, so the emission peaks at 0.76 eV. Of that relaxation, 0.09 eV is the correction for the cell's size, mostly for the ions' polarisation beyond it. The motion and its forces are only those within the cell. By the forces that set off that motion, the phonons' mean energy is 23 meV, and so the Huang–Rhys factor is 18. That makes the band 0.23 eV wide at half its height in the cold, and 0.35 eV at 300 K. The two states' parabolas cross 0.35 eV up, which is the classical barrier to capture without light. Any error in HSE06's gap passes into these energies. This capture is at the level (0/−1), 1.17 eV above the valence-band top and 0.24 eV below the conduction-band bottom. That isn't among the levels above, since the state at a charge of 0 misses being stable by 0.02 eV where it comes nearest. In that state, with one unpaired electron and 46% of the atoms' spin on one In and one O, it has 2 Li at 1.87 to 1.93 Å, 1 In at 2.18 Å and 2 K at 2.95 to 3.11 Å, where As had 2 In at 2.71 Å, 2 Li at 2.75 Å and 5 K at 3.36 to 3.52 Å (of which 3 K are now 4.14 to 4.38 Å away and 1 In is now 3.17 Å away), and lies 1.0 Å off the site, and one Li atom has moved 0.8 Å towards the defect's site. Stiff modes rule the phonons' mean energy, so the Huang–Rhys factor is a lower bound. In our tests in GaN, this method's emission peaks were 0.15 to 0.9 eV too low."], "on_the_method": {"known_error": "Twenty donors' levels were 0.15 eV from measured ones on average, but the seven deeper than 0.1 eV were 0.4 off and the worst 1.4; formation energies were 0.5 eV off for Schottky and Frenkel pairs, nearly all in halides, and a like calculation of neutral oxygen vacancies was 0.8 eV off."}}, "run_times": {"this_property": ["Our DFT code, r²SCAN single point (24 atoms, 16 k-points): 22 s on 4 vCPUs (AMD EPYC).", "Our DFT code, r²SCAN single point (24 atoms, 72 k-points): 12 s on 16 vCPUs (AMD EPYC).", "Our DFT code, r²SCAN single point with band energies (24 atoms, 16 k-points, bands at 31 k-points): 12 s on 16 vCPUs (AMD EPYC).", "Our DFT code, r²SCAN single point with band energies, 3 runs (24 atoms, 16 k-points): from 27 s (bands at 9 k-points) to 31 s (bands at 5 k-points) on 4 vCPUs (AMD EPYC), summing to 86 s.", "Our DFT code, HSE06 single point with band energies (24 atoms, 45 k-points, bands at 1 k-point): 5.1 min on 32 vCPUs (AMD EPYC).", "Our DFT code, r²SCAN single point with band energies (24 atoms, 45 k-points, bands at 4 k-points): 12 s on 16 vCPUs (AMD EPYC).", "Our DFT code, r²SCAN DFPT Γ-point phonons, permittivity and Born charges with their ground state (24 atoms, 45 k-points, further k-points of its own for the field's response): 2.9 min on 16 vCPUs (AMD EPYC).", "pydefect, finite-size charge corrections, 12 runs: 2 s each on 4 vCPUs, summing to 24 s.", "Its runs, timed or not, include those on the perfect crystal, and any on an element, but not those behind its hull of competing phases."]}}